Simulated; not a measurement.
{"title": "Selective deposition: a molecule's loss from a full layer of SiMe₃(NMe₂) [(dimethylamino)trimethylsilane] on hydroxylated monoclinic ZrO₂(-111), with 4.5 bridging OH per nm², by heat", "notation": "A star marks what is bound to the surface. Where an atom or a bond is called the face's, it may be the layer's.", "scope": "Only a few sorts of loss were searched, and “the by-product” is whatever leaves the layer. The molecule's going back as it came isn't among them. A step that takes a proton of the face's was tried only for a molecule with one nearby. No other isomer of what leaves was searched.", "series": [{"series": "Selective deposition: a molecule's loss from a layer of SiMe₃(NMe₂) [(dimethylamino)trimethylsilane] on each surface, by heat", "what_changes": "the surface"}, {"series": "Selective deposition: a molecule's loss from a layer of each inhibitor on hydroxylated monoclinic ZrO₂(-111), with 4.5 bridging OH per nm², by heat", "what_changes": "the inhibitor"}], "method": {"slab": "The slab was cut from the bulk crystal, with 3 trilayers, of which the lowest is held. Water was split on it, at places that were sought with the learned potential PET-MAD and ranked in r²SCAN+rVV10. Its back has the same ending, which is held too. It carries a layer of SiC₃H₉ from SiMe₃(NMe₂), held by Si–O bonds, in place of some of the face's H (SiMe₃(NMe₂) + H* → SiC₃H₉* + C₂H₇N), with 4 in the cell, or 3.0 per nm². Learned potentials proposed that packing, and it's full by our own criterion. For each sort of loss up to three molecules were tried, from the half that the potential finds better held (or the nearest pairs, for a disulfide), and the easiest is given. A weaker one may go sooner, and the last ones later. For this record DFT relaxed all but the 45 held atoms of the slab's 174 (Zr₃₆Si₄C₁₂H₄₄O₇₈), in a periodic cell of 11.97 by 12.18 Å at 114° (1.33 nm²) that is 30 Å high.", "dft": "Plane-wave PAW DFT, with a cutoff of 540 eV (around which the plane waves fade out), the Γ point alone, Gaussian smearing of 0.01 eV and a dipole correction. Each gas is one molecule in a box, at the same cutoff. Structures were converged on r²SCAN+rVV10's own forces, to 0.03 eV/Å unless a doubt says otherwise, by our optimiser, in which a learned potential only chooses the next point. Each energy is then a single point with a search for lower electronic states, magnetic ones included. The values in HSE06-D3(BJ), optB88-vdW, rev-vdW-DF2 and ωB97M-V are such single points on r²SCAN+rVV10's structures, and not those methods' own minima or saddles.", "search_for_reactions": "The sorts of reaction were chosen by rule, from the molecule's groups and the face's sites. Each was searched with the potential PET-MAD (PET-MAD-S 1.6, learned from r²SCAN without spin), with D3(BJ) added, from many conformers at a few sites of each kind, by climbing from half-made bonds and by driving them. DFT followed the likeliest paths of the likeliest sorts, going by their tops and by how firmly their products are held. A product is its own path's, and a lower one may lie at another site. A saddle has a negative curvature in DFT, and was followed down on both sides. No barrier was searched for between the layer and a path's own start. A lower path, or another reaction altogether, may exist.", "warnings": "The optimiser's points go through the program's interface for dynamics, which can warn of a trajectory's energy whenever the search jumps to an unrelated structure. A real change of electronic state at a given structure shows against its single point, and is then listed as a doubt.", "states": "All of these are r²SCAN+rVV10's, unless a key names another method. An atom's number is its place in the cell, and a bonded neighbour is any atom within about 1.3 times the sum of the covalent radii, which at a saddle can be a mere contact. Energies count from the surface before the step, with any arriving gas far away. An imaginary wavenumber is from DFT's curvature along a direction that the optimiser's model gave, so its size is a lower limit. A slab's gap and edges are those of the whole thin slab at its k-points, surface states and underside included, so they aren't the material's own. Where a molecule has no bound empty level, its LUMO is a state of its box. The dipole is the whole cell's, and is positive where its positive end is on top. Lists of vibrations hold the other atoms still, and so can give a smaller imaginary one. Positions are those of the molecule and the atoms that hold it, with the vacuum along +z."}, "known_errors": ["This method's transition states missed our check against measurements: r²SCAN+rVV10 put 18 of 19, mostly of small molecules on silicon and metals, lower against the gas than experiments do, and was off by 0.38 eV on average (76% of their mean size, or 3.7 decades in a rate at 250 °C), and rev-vdW-DF2 by 0.30 eV (59%). A second check judged r²SCAN+rVV10's mean errors by pass marks that we fixed beforehand. Its measurements are mostly of small molecules, and its desorptions mostly of weakly bound ones, near 200 K. The 55 free-energy barriers to desorption from metals were 22% off, mostly too high, which passes, but is no better than guessing one value for all (rev-vdW-DF2 was 30% off, mostly too low, and misses). Without Au and Ag r²SCAN+rVV10's error is 32%, which would miss. The 31 on bare oxides and graphite were 18% off, which passes (rev-vdW-DF2 was 29% off, and misses). The 20 prefactors of desorption were 1.5 decades off, mostly too high, which only just passes, but is no better than guessing one value for all. The 16 free-energy barriers to a first reaction on metals were 26% off, mostly too low, which misses (rev-vdW-DF2 was 26% off, mostly too low, and misses). The 14 free-energy barriers to a layer's decomposition on metals were 51% off, mostly too high, which misses, and is no better than guessing one value for all (rev-vdW-DF2 was 50% off, and misses). The worst was four times too high, in a perfect layer that left its fragments no free site, and 3 more layers gave no value. The 10 chances that a precursor reacts at a collision were 4.2 decades off, too high in 8, which misses, and is no better than guessing one value for all (rev-vdW-DF2 was 4.0 decades off, too high in 8, and misses). About half of those references are our estimates from the dose that saturates a face, whereas the calculation is for its best site. The 12 chances that H₂ or CH₄ reacts at a collision with a metal were 1.6 decades off, too high in 12, which passes (rev-vdW-DF2 was 1.0 decades off, too high in 10, and passes). The 43 full layers' densities were 27% off, which misses. On metals the outcome was right for 42 of 43 molecules that react on heating, and 18 of 27 that leave whole, which misses. Another 5 of its slowest cases hadn't ended. No rate was checked for a precursor of Mo, Ru or Hf, on a native oxide, or for any precursor on a layer.", "Outside the rates, energies are electronic ones, extrapolated to no smearing, with no zero-point, thermal or entropy terms and no spin–orbit coupling. They hold for this slab and coverage, and the slab's size wasn't varied for this case.", "The layer is one small, perfect patch, and its neighbours' rearranging adds noise to every energy. A molecule beside a gap, a step or an earlier loss may go much sooner. One that has made further bonds to the face or to its neighbours, which this layer leaves out, may go much later.", "These are calculated steps on ideal slabs, and no forecast of whether or where a film grows, even where the methods agree. A rule that we built on such steps called 22 of 50 published cases of selective deposition rightly (44%), where always saying “no selectivity” gets 25."], "reactions": [{"sort": "leaving with a proton of the face's", "equation": "C₃H₉OSi* + H* → C₃H₁₀OSi", "reacting_bonds": {"where_the_path's_search_began": "with the proton of an OH bonded to two Zr, for the first molecule that was tried", "bonds_to_form": ["H122–O120"], "bonds_to_break": ["O117–H122"], "bonds_free_to_break_or_stay": ["O120–Zr99"]}, "outcome": "One saddle was found on the path.", "values": [{"quantity": "energy of the highest saddle, from the surface before it", "eV": {"r²SCAN+rVV10": 0.6, "HSE06-D3(BJ)": 0.59, "optB88-vdW": 0.49, "rev-vdW-DF2": 0.47, "ωB97M-V": 0.71}, "agreement": "The slab's 5 methods with dispersion agree on the sign, and span 0.24 eV, or 40% of r²SCAN+rVV10's value."}, {"quantity": "reaction energy with all the products on the surface, from the surface before it", "eV": {"r²SCAN+rVV10": 0.59, "HSE06-D3(BJ)": 0.58, "optB88-vdW": 0.47, "rev-vdW-DF2": 0.46, "ωB97M-V": 0.67}, "agreement": "The slab's 5 methods with dispersion agree on the sign, and span 0.21 eV, or 36% of r²SCAN+rVV10's value."}, {"quantity": "reaction energy with the by-product in the gas, from the surface before it", "eV": {"r²SCAN+rVV10": 2.0, "HSE06-D3(BJ)": 2.18, "optB88-vdW": 1.99, "rev-vdW-DF2": 1.71, "ωB97M-V": 2.18}, "agreement": "The slab's 5 methods with dispersion agree on the sign, and span 0.47 eV, or 24% of r²SCAN+rVV10's value."}, {"quantity": "desorption energy of the by-product, which includes the surface's relaxation afterwards, with no barrier searched for", "eV": {"r²SCAN+rVV10": 1.41, "HSE06-D3(BJ)": 1.61, "optB88-vdW": 1.52, "rev-vdW-DF2": 1.25, "ωB97M-V": 1.51}, "agreement": "The slab's 5 methods with dispersion agree on the sign, and span 0.36 eV, or 26% of r²SCAN+rVV10's value."}], "states": [{"state": "the path's start", "is": "a minimum", "energy_eV": 0.2, "lengths_Å": {"H122–O120": 2.16, "O117–H122": 0.97, "O120–Zr99": 2.03}}, {"state": "the saddle", "is": "a saddle", "energy_eV": 0.6, "lengths_Å": {"H122–O120": 1.13, "O117–H122": 1.34, "O120–Zr99": 2.26}, "angles_deg": {"O117–H122–O120": 174, "Zr99–O120–H122": 102}, "imaginary_wavenumber_per_cm": 312, "bonded_neighbours_Å": {"Zr99": "O111 2.09, O90 2.10, O96 2.13, O106 2.16, O87 2.18, O78 2.25, O120 2.26", "O117": "Zr91 2.08, Zr103 2.08", "O120": "H122 1.13, Si123 1.67, Zr99 2.26", "H122": "O120 1.13"}, "bader_charges_e": {"Zr99": 2.68, "O117": -1.29, "O120": -1.51, "H122": 0.64}, "gap_eV": {"r²SCAN+rVV10": 4.09, "HSE06-D3(BJ)": 5.2}, "dipole_e_Å": 0.11}, {"state": "the path's end", "is": "a minimum", "energy_eV": 0.59, "lengths_Å": {"H122–O120": 1.05, "O117–H122": 1.51, "O120–Zr99": 2.3}, "bonded_neighbours_Å": {"Zr99": "O111 2.08, O90 2.10, O96 2.13, O106 2.16, O87 2.17, O78 2.23, O120 2.30", "O117": "Zr91 2.05, Zr103 2.06", "O120": "H122 1.05, Si123 1.68, Zr99 2.30", "H122": "O120 1.05"}, "bader_charges_e": {"Zr99": 2.68, "O117": -1.28, "O120": -1.5, "H122": 0.64}, "gap_eV": {"r²SCAN+rVV10": 4.12, "HSE06-D3(BJ)": 5.23}, "dipole_e_Å": 0.16}, {"state": "the surface after the step", "is": "a minimum", "bonded_neighbours_Å": {"Zr99": "O111 2.04, O106 2.09, O90 2.11, O78 2.12, O96 2.16, O87 2.16", "O117": "Zr91 1.96, Zr103 2.00"}, "bader_charges_e": {"Zr99": 2.64, "O117": -1.22}, "gap_eV": {"r²SCAN+rVV10": 4.23, "HSE06-D3(BJ)": 5.32}, "band_edges_from_the_vacuum_eV": {"r²SCAN+rVV10": {"highest_filled": -6.26, "lowest_empty": -2.03}, "HSE06-D3(BJ)": {"highest_filled": -6.96, "lowest_empty": -1.64}}, "dipole_e_Å": 0.05}, {"state": "the leaving gas", "is": "a molecule of SiC₃H₁₀O", "lengths_Å": {"H122–O120": 0.96}, "bonded_neighbours_Å": {"O120": "H122 0.96, Si123 1.66", "H122": "O120 0.96"}, "bader_charges_e": {"O120": -1.43, "H122": 0.58}, "homo_lumo_gap_eV": {"r²SCAN+rVV10": 6.59, "HSE06-D3(BJ)": 6.98}}], "vibrations_at_its_top": {"method": "r²SCAN+rVV10, harmonic, with imaginary wavenumbers written as negative", "moving_atoms": "C3H10O2Si", "zero_point_energy_less_the_reactants_eV": -0.08, "wavenumbers_per_cm": [3146, 3124, 3107, 3100, 3074, 3071, 3018, 3008, 2981, 1473, 1457, 1451, 1447, 1441, 1438, 1420, 1273, 1267, 1254, 1223, 1119, 896, 860, 855, 788, 773, 751, 695, 685, 671, 625, 463, 439, 397, 328, 289, 278, 241, 221, 189, 177, 165, 155, 134, 107, 70, 58, -178]}, "positions_Å": {"the saddle": "O78 1.65 5.71 12.08; O87 3.25 7.34 13.45; O90 2.49 3.78 13.65; Zr91 1.50 1.79 14.13; O96 0.98 7.54 14.66; Zr99 2.05 5.73 14.29; Zr103 -1.19 3.53 14.67; O106 4.09 5.44 14.96; O111 0.04 5.18 14.38; O117 0.49 2.80 15.64; O120 1.78 4.79 16.32; H122 1.20 3.86 16.07; Si123 1.35 5.49 17.77; C124 1.38 4.17 19.08; H125 2.39 3.80 19.25; H126 1.00 4.55 20.04; H127 0.76 3.32 18.79; C128 2.51 6.88 18.16; H129 3.52 6.54 18.37; H130 2.15 7.43 19.03; H131 2.56 7.60 17.33; C132 -0.35 6.25 17.64; H133 -0.29 7.16 17.02; H134 -0.71 6.58 18.61; H135 -1.10 5.58 17.22", "the surface after the step": "O78 1.64 5.70 12.10; O87 3.29 7.38 13.40; O90 2.51 3.78 13.69; Zr91 1.47 1.78 14.23; O96 0.97 7.62 14.50; Zr99 2.05 5.78 14.17; Zr103 -1.13 3.56 14.71; O106 3.92 5.51 15.08; O111 0.17 5.27 14.81; O117 0.36 2.60 15.62"}}], "rates": {"about": "Rates are by transition-state theory, from each named method's energies on r²SCAN+rVV10's structures, with a value for each temperature. The spread is the range of the methods' logarithms. rev-vdW-DF2 and optB88-vdW are close kin, so their agreement shows little. Gases are ideal, with their translation, rigid rotation, symmetry number and spin. Calculated vibrations are r²SCAN+rVV10's harmonic ones, of the whole molecule and of the surface's light atoms that it engages. A small imaginary one counts as real, and any under 50 cm⁻¹ is raised to that. Every site is taken to cover 0.2 nm², to match the calculated one, to ignore its neighbours and to trap each molecule that strikes it while it's empty. Desorption follows from that by detailed balance. “At once” marks a constant over kT/h, about 10¹³ s⁻¹, where this theory fails and no spread is given. A reaction's rate is how fast an unreacted site is converted for good, if that were its only reaction. A layer's group that leaves as a molecule counts as lost only once it's in the gas. Tunnelling, other conformers and a weakly bound molecule's free gliding are left out, so the spread isn't the whole error. These are single steps on an ideal face, and not rates of growth.", "celsius": [150, 250, 350, 450], "reactions": [{"equation": "C₃H₉OSi* + H* → C₃H₁₀OSi", "vibrations": "calculated", "over_its_transition_state": {"log10_prefactor_per_second_at_250_C": 12.2, "arrhenius_activation_energy_eV_at_250_C": {"r²SCAN+rVV10": 0.5, "rev-vdW-DF2": 0.38, "optB88-vdW": 0.4, "HSE06-D3(BJ)": 0.49, "ωB97M-V": 0.61}, "log10_rate_constant_per_second": {"r²SCAN+rVV10": [6.2, 7.3, 8.1, 8.6], "rev-vdW-DF2": [7.6, 8.5, 9.1, 9.5], "optB88-vdW": [7.4, 8.3, 8.9, 9.4], "HSE06-D3(BJ)": [6.3, 7.4, 8.2, 8.7], "ωB97M-V": [4.9, 6.3, 7.2, 7.9], "spread": [2.7, 2.2, 1.9, 1.6]}}, "log10_reverse_rate_constant_per_second": {"r²SCAN+rVV10": ["at once", "at once", "at once", 13.2], "rev-vdW-DF2": ["at once", "at once", "at once", 13.1], "optB88-vdW": ["at once", "at once", "at once", 13.1], "HSE06-D3(BJ)": ["at once", "at once", "at once", 13.2], "ωB97M-V": ["at once", 13.0, 13.0, 13.0], "spread": [null, null, null, 0.2]}, "desorption_of_its_by_product": {"log10_prefactor_per_second_at_250_C": 19.1, "arrhenius_activation_energy_eV_at_250_C": {"r²SCAN+rVV10": 1.34, "rev-vdW-DF2": 1.18, "optB88-vdW": 1.45, "HSE06-D3(BJ)": 1.54, "ωB97M-V": 1.44}, "log10_rate_constant_per_second": {"r²SCAN+rVV10": [3.1, 6.2, 8.3, 9.7], "rev-vdW-DF2": [5.0, 7.8, 9.6, 10.9], "optB88-vdW": [1.8, 5.1, 7.4, 9.0], "HSE06-D3(BJ)": [0.8, 4.3, 6.7, 8.4], "ωB97M-V": [1.9, 5.2, 7.4, 9.0], "spread": [4.2, 3.5, 2.9, 2.5]}}, "log10_rate_per_site_per_second": {"r²SCAN+rVV10": [-4.1, 0.2, 3.1, 5.2], "rev-vdW-DF2": [-0.7, 3.0, 5.5, 7.2], "optB88-vdW": [-4.1, 0.2, 3.2, 5.2], "HSE06-D3(BJ)": [-6.3, -1.6, 1.6, 3.9], "ωB97M-V": [-6.3, -1.6, 1.6, 3.9], "spread": [5.6, 4.6, 3.9, 3.3]}}]}, "notes_on_the_results": {"doubts": ["Every OH bridges two Zr, whereas half of those on the like face of HfO₂ are terminal, so the two differ in their sites as well as their cation.", "The step C₃H₉OSi* + H* → C₃H₁₀OSi uses up a cell's 2 remaining acidic H, so by itself it can take at most 2 of its 4 molecules, and only thins the layer."]}, "run_times": ["r²SCAN+rVV10 relaxation, with the learned potential PET-MAD choosing the steps, 2 runs (159 to 174 atoms): 65 to 228 s each on 16 vCPUs (AMD EPYC).", "r²SCAN+rVV10 single point, with a search for lower electronic states, 6 runs (159 to 174 atoms): 111 to 176 s each on 16 vCPUs (AMD EPYC).", "search for the step's paths with the learned potential PET-MAD and D3(BJ) (174 atoms): 2,533 s on 32 vCPUs (Intel Xeon).", "r²SCAN+rVV10 search for saddles and their ends in the DFT code, with the learned potential PET-MAD choosing the steps (174 atoms): 848 s on 16 vCPUs (AMD EPYC).", "r²SCAN+rVV10 relaxation of a molecule in the DFT code, with the learned potential PET-MAD choosing the steps (15 atoms): 30 s on 8 vCPUs (AMD EPYC).", "r²SCAN+rVV10 single point of a molecule in the DFT code, with a search for lower electronic states (15 atoms): 63 s on 8 vCPUs (Intel Xeon).", "rev-vdW-DF2 single point of a molecule in the DFT code, with a search for lower electronic states (15 atoms): 50 s on 8 vCPUs (Intel Xeon).", "optB88-vdW single point of a molecule in the DFT code, with a search for lower electronic states (15 atoms): 53 s on 8 vCPUs (Intel Xeon).", "HSE06-D3(BJ) single point of a molecule in the DFT code, with a search for lower electronic states (15 atoms): 71 s on 8 vCPUs (Intel Xeon).", "ωB97M-V single point of a molecule in the DFT code, with a search for lower electronic states (15 atoms): 138 s on 8 vCPUs (AMD EPYC).", "rev-vdW-DF2 single point, with a search for lower electronic states (174 atoms): 63 s on 16 vCPUs (AMD EPYC).", "optB88-vdW single point, with a search for lower electronic states (174 atoms): 78 s on 16 vCPUs (AMD EPYC).", "HSE06-D3(BJ) single point, with a search for lower electronic states (174 atoms): 19 s on one H200.", "ωB97M-V single point, with a search for lower electronic states (174 atoms): 48 s on one H200.", "rev-vdW-DF2 single points on 3 structures in the DFT code, with a search for lower electronic states (174 atoms): 176 s on 16 vCPUs (AMD EPYC).", "optB88-vdW single points on 3 structures in the DFT code, with a search for lower electronic states (174 atoms): 203 s on 16 vCPUs (AMD EPYC).", "HSE06-D3(BJ) single points on 3 structures in the DFT code, with a search for lower electronic states (174 atoms): 62 s on one H200.", "ωB97M-V single points on 3 structures in the DFT code, with a search for lower electronic states (174 atoms): 164 s on one H200.", "r²SCAN+rVV10 force constants by finite differences in the DFT code, 7 runs (159 to 174 atoms): 154 to 927 s each on 16 vCPUs (AMD EPYC).", "r²SCAN+rVV10 force constants by finite differences in the DFT code (15 atoms): 869 s on 8 vCPUs (Intel Xeon)."]}